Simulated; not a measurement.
{"formula": "La2SiO5", "space_group": "P2_1/c", "property": "point defect", "of": {"defect": "O vacancy", "site": ["O", "4e", 0.112, 0.1269, 0.9531]}, "method": {"name": "HSE06 supercell at one k-point, with the atoms held where r²SCAN left them after a search in PBEsol, and corrected for its size", "program": "VASP 6.6.1, with our DFT code for the band gap and the permittivities, and pydefect 0.10.1 for the correction", "known_error": "Seven anion vacancies' levels were 0.5 eV from measured ones on average."}, "notes": ["Each charge's spin was chosen in PBEsol, at a k-point that splits degenerate levels, so a higher one may be the true one.", "The remaining notes are on the crystal's structure and ground state.", "The gap in r²SCAN is typically 20 to 30% too narrow, by our tests."], "caution": "Some of these results are doubtful; see the notes after them.", "values": {"host_band_gap_eV": 6.24, "stable_charges": null, "transition_levels": [{"charges": "+2/+1", "above_valence_band_eV": 3.7, "below_conduction_band_eV": 2.53}, {"charges": "+1/0", "above_valence_band_eV": 4.86, "below_conduction_band_eV": 1.38}, {"charges": "0/-1", "above_valence_band_eV": 5.72, "below_conduction_band_eV": 0.52}, {"charges": "-1/-2", "above_valence_band_eV": null, "below_conduction_band_eV": null}]}, "structure": {"cell": {"a": 9.307, "b": 7.591, "c": 7.023, "beta": 108.86}, "sites": [["La", "4e", 0.0106, 0.125, 0.233], ["La", "4e", 0.3895, 0.1566, 0.0947], ["Si", "4e", 0.299, 0.5755, 0.0421], ["O", "4e", 0.112, 0.1269, 0.9531], ["O", "4e", 0.1207, 0.6313, 0.9944], ["O", "4e", 0.2916, 0.0725, 0.3674], ["O", "4e", 0.3656, 0.0372, 0.7515], ["O", "4e", 0.4087, 0.7412, 0.0529]], "relaxed_in": "r²SCAN", "starting_structure": "a calculated one from the Materials Project"}, "ground_state": {"method": "r²SCAN", "program": "our DFT code", "energy_above_hull_meV_per_atom": 0, "magnetic_order": "none"}, "notes_on_the_results": {"notes": ["Charges from +2 to −4 were calculated, in a supercell of 64 atoms whose images lie 9.7 Å apart. There, at one mean-value k-point, away from Γ, VASP relaxed 18 defect structures with PBEsol, and then, with r²SCAN, the best at each charge that the defect held. A relaxation stops, often at its first step in the second functional, once it is predicted to gain under 4 meV more in the first or 8 meV in the second, and that gain is counted. One that runs out of steps may have up to 50 meV left. The size correction (after Kumagai and Oba) uses a static permittivity of 13.3 to 15.9 by axis. Of three sites it is on the one that is lowest at a charge of +2, by 0.50 and 1.63 eV in PBEsol. Its other charges were started only there, and on another site its levels may differ. Of the five sites that O has, only three were calculated.", "VASP then ran HSE06 on seven of the defect's structures and on the perfect cell, with the atoms held. Those are the states that were stable in r²SCAN or might become so, and the hybrid hasn't tested any other charge. The valence-band top is the perfect cell's highest level, moved by r²SCAN's step from its k-point to the true top, and the gap of 6.2 eV is HSE06's by our DFT code.", "The study in r²SCAN has these doubts. A charge more negative than −2 would be unusual for this defect, and isn't counted. Its last electrons may be trapped on the host's atoms beside it. At a charge of −2 the electron settles on La, whose empty 4f levels r²SCAN puts too low, so that charge's energy and levels aren't settled. A separate search, for the crystal's neutral vacancies, which our DFT code relaxed from a learned potential's guesses, found this defect lower, with a formation energy at the valence-band top of 0.73 eV at a charge of 0, though perhaps on another site. So a stable charge or a level may be missing or wrong here. Whether a charge more negative than −1 is stable isn't known, since that turns on an energy that this method can't give. The hybrid ran only on its structures, so a level beside a charge of −2 and −3 isn't settled here either.", "As the Fermi level rises through the gap, the defect's charge seems to go from +2 to +1, then 0, then −1, then −2. (+2/+1) lies 3.70 eV above the valence-band top and 2.53 eV below the conduction-band bottom. (+1/0) lies 4.86 eV above the valence-band top and 1.38 eV below the conduction-band bottom. (0/−1) lies 5.72 eV above the valence-band top and 0.52 eV below the conduction-band bottom. (−1/−2) isn't settled, and came out 5.84 eV above the valence-band top and 0.39 eV below the conduction-band bottom.", "Counting from the valence-band top, the study from r²SCAN's energies, in the same gap, has (+2/+1) at 3.62 eV; (+1/0) at 4.86 eV; (0/−1) at 5.53 eV; (−1/−2) at 5.69 eV; (−2/−3) at 6.12 eV. Not all of that study's levels are settled.", "At a charge of +2, its 4 nearest La (at first 2.39 to 2.46 Å away) move about 0.25 Å outwards, and its nearest O (at first 2.88 Å away) moves about 0.25 Å inwards. At a charge of +1, with one unpaired electron and 83% of the atoms' spin on four La, its 4 nearest La (at first 2.39 to 2.46 Å away) move about 0.1 Å outwards, and its nearest O (at first 2.88 Å away) moves about 0.1 Å inwards. At a charge of 0, its 4 nearest La (at first 2.39 to 2.46 Å away) move about 0.05 Å outwards, and its nearest O (at first 2.88 Å away) moves about 0.05 Å inwards. At a charge of −1, with one unpaired electron and 63% of the atoms' spin on two La, its 4 nearest La (at first 2.39 to 2.46 Å away) move by under 0.05 Å on average, and its nearest O (at first 2.88 Å away) moves about 0.05 Å inwards. At a charge of −2, with two unpaired electrons and 41% of the atoms' spin on one La, its 4 nearest La (at first 2.39 to 2.46 Å away) move about 0.05 Å inwards, and its nearest O (at first 2.88 Å away) moves by under 0.05 Å on average.", "Much of the conduction-band bottom lies on La, whose 4f levels r²SCAN misplaces, so the defect's levels are less sure than usual.", "HSE06 often makes so wide a gap too narrow, by a few tenths of an eV or, in the widest, by over 2 eV, so levels may lie further from one edge or both than is given, and one just inside the true gap may be missed.", "The remaining notes are on the crystal's structure and ground state.", "Learned potentials relaxed some other structures of this formula and put them higher, and DFT didn't calculate them, so one may still be lower."]}, "run_times": {"this_property": ["Our DFT code, r²SCAN single point (32 atoms, 24 k-points): 11 s on 4 vCPUs (AMD EPYC).", "Our DFT code, HSE06 single point with band energies (32 atoms, 12 k-points, bands at 4 k-points): 3.3 min on 16 vCPUs (AMD EPYC).", "Our DFT code, r²SCAN single point with band energies (32 atoms, 54 k-points, bands at 4 k-points): 13 s on 16 vCPUs (Intel Xeon).", "Our DFT code, r²SCAN DFPT Γ-point phonons, permittivity and Born charges with their ground state (32 atoms, 24 k-points, further k-points of its own for the field's response): 65 s on 16 vCPUs (AMD EPYC).", "pydefect, finite-size charge corrections, 28 runs: 2 to 3 s each on 4 vCPUs, summing to 62 s.", "Its runs, timed or not, include those on the perfect crystal, and the semilocal search for the defect's structures."]}}